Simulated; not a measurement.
{"formula": "Eu5Ru2O12", "space_group": "C2/m", "property": "orbital make-up of the electronic states", "method": {"name": "r²SCAN, with Löwdin's projections of the states", "program": "our DFT code", "known_error": "In our tests on 61 crystals, our DFT code and VASP agreed within 0.05 eV on a centre and 1 point on a share nine times in ten, but another choice of orbitals often changes a share by 10 to 60% of itself, and typically moves a centre by 0.1 eV, or by 0.3 for an early metal's d and 0.7 for a metal's p."}, "notes": ["Our DFT code projects the states on free atoms' orbitals, made orthogonal by Löwdin's method, and our own script averages over energy, so counts and shares are approximate.", "A shell's centre is the mean energy of the middle 80% of its filled states, over all its element's atoms, and its marks are the means around their 10% and 90% points. Its count includes its share of the bonds, so a formally empty shell has one too.", "What a shell has below the lowest energy that is counted, as in the 2s bands of N, O and F, is left out, so its count can be short.", "Energies are from the valence-band top, and states are counted down to −12 eV. A shell may have gaps between its marks, so its centre is a mean and needn't be a level. Weight in a distant band can pull a mark far out, and the centre too.", "The shares of the highest filled and the lowest empty state are means over any states that are degenerate with them. Those within 0.3 eV can differ, since a flatter band nearby can outweigh that state.", "The rest of the states lies in shells that aren't named, such as most elements' outer s, or in no orbital, as between the atoms. Most metals' empty p shells aren't projected on, so their neighbours' counts and shares take in part of that weight.", "The d shell of Eu is wide enough to take in part of the neighbours' states, so its weight in the filled states can be too high.", "These states are calculated without spin–orbit coupling, which would split Eu 4f.", "The remaining notes are on the crystal's structure and ground state.", "r²SCAN puts Eu's filled 4f levels too high, which narrows the gap of a compound of divalent Eu or closes it, and its volume can be 5% too small. It also binds trivalent Eu too weakly, by about 0.6 eV for each Eu atom beyond its usual error, in our test against measurement.", "Beside the open 4f shell of trivalent Ce, Eu or Yb, the gap in r²SCAN usually opens at the 4f levels, and was 4 to 8 times too narrow in our tests on five oxides.", "r²SCAN can choose the wrong magnetic order, or give one to a crystal that really has none."], "caution": "The crystal's structure or ground state is in some doubt; see the notes after the results.", "values": {"filled_shells": {"Eu 5d": {"electrons_per_atom": 1.1, "centre_eV": -3.03, "lower_mark_eV": -5.3, "upper_mark_eV": -1.4}, "Eu 4f": {"electrons_per_atom": 6.2, "centre_eV": -1.11, "lower_mark_eV": -2.1, "upper_mark_eV": -0.5}, "Ru 4d": {"electrons_per_atom": 5.7, "centre_eV": -3.95, "lower_mark_eV": -6.4, "upper_mark_eV": -0.3}, "O 2p": {"electrons_per_atom": 4.8, "centre_eV": -2.88, "lower_mark_eV": -5.5, "upper_mark_eV": -1.1}}, "shares_within_0.3_eV_of_the_valence_band_top_percent": {"O 2p": 37, "Eu 4f": 30, "Ru 4d": 28, "Eu 5d": 2, "the rest": 2}, "shares_within_0.3_eV_of_the_conduction_band_bottom_percent": {"Eu 4f": 81, "O 2p": 13, "Ru 4d": 3, "Eu 5d": 1, "the rest": 2}, "shares_of_the_highest_filled_state_percent": {"Ru 4d": 42, "O 2p": 34, "Eu 4f": 20, "Eu 5d": 1, "the rest": 3}, "shares_of_the_lowest_empty_state_percent": {"Eu 4f": 90, "O 2p": 7, "Ru 4d": 1, "Eu 5d": 1, "the rest": 1}}, "structure": {"cell": {"a": 12.561, "b": 5.849, "c": 7.495, "beta": 107.53}, "sites": [["Eu", "2a", 0, 0, 0], ["Eu", "4i", 0.3061, 0, 0.1427], ["Eu", "4i", 0.3112, 0, 0.6693], ["Ru", "4h", 0, 0.2357, 0.5], ["O", "4i", 0.0006, 0, 0.6878], ["O", "4i", 0.4993, 0, 0.3248], ["O", "8j", 0.1542, 0.2503, 0.0761], ["O", "8j", 0.1605, 0.2573, 0.5797]], "relaxed_in": "r²SCAN", "starting_structure": "a calculated one from the Open Quantum Materials Database"}, "ground_state": {"method": "r²SCAN", "program": "our DFT code", "energy_above_hull_meV_per_atom": 0, "magnetic_order": "antiferromagnetic"}, "notes_on_the_results": {"notes": ["The remaining notes are on the crystal's structure and ground state.", "Its Eu has a moment of about 6 μB, which marks it as trivalent, or nearly so. The real trivalent ion has no moment in its ground state, since its orbital moment, which is left out here, cancels its spin. r²SCAN also puts its one empty majority-spin 4f level at or just above the Fermi level, which closes any real gap or makes it far too narrow.", "In its magnetic order, a distortion strains the crystal by up to 0.7% and shifts atoms by up to 0.03 Å, which is averaged out in the structure that is given.", "The ground state leaves out spin–orbit coupling, which is strong on Ru, and can change or remove the moments, and with them the order and any gap."]}, "run_times": {"this_property": ["Our DFT code, r²SCAN single point with density of states (38 atoms, 60 k-points, 432-point k-mesh for the density of states, spin-polarised): 8.7 min on 16 vCPUs (AMD EPYC)."]}}